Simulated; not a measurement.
{"formula": "Bi4TeS5", "space_group": "C2/m", "property": "electric field gradients and quadrupole couplings", "method": {"name": "r²SCAN+rVV10", "program": "dft", "known_error": "In our tests on 74 crystals, 83 quadrupole couplings of various elements lay typically 10% from the measured ones, and within 25% four times in five, though small ones can be far off."}, "notes": ["The gradients are for atoms at rest. Vzz is the tensor's principal value of largest size. A coupling is the size of eQVzz/h, for the isotope's tabulated quadrupole moment Q (Stone, IAEA, INDC(NDS)-0833, 2021, and for Bi arXiv:2503.19488). A site's number counts its element's sites in the structure's order. The gradients are calculated with harder PAW data than usual, which can change the gradients at elements other than Bi by about a tenth.", "Spin–orbit coupling is left out, which can move the gradients at and beside Bi and Te. In our tests it moved some heavy elements' by next to nothing, and Bi's in Bi₂Se₃ by over half.", "The remaining notes are on the crystal's structure and ground state.", "The ground state's two gaps alone don't show whether spin–orbit coupling has inverted the bands.", "Without spin–orbit coupling, the gap in r²SCAN+rVV10 of a compound of Pb, Bi or Po can be far wider than the real one, as it is in PbTe and Bi₂Te₃.", "With spin–orbit coupling a gap in r²SCAN+rVV10 is usually too narrow, unless the bands are inverted, so it needn't be nearer the real one than the gap without."], "caution": "Some of these results are doubtful; see the notes after them.", "values": {"sites": {"Bi1": {"Vzz_1e21_V_per_m2": -13.3, "asymmetry": 0.61, "Vzz_axis": "at 14° to its shortest bond (to S)", "isotope": "209Bi", "quadrupole_coupling_size_MHz": 136, "highest_NQR_line_MHz": 22.0}, "Bi2": {"Vzz_1e21_V_per_m2": -29.6, "asymmetry": 0.09, "Vzz_axis": "towards a neighbouring S", "isotope": "209Bi", "quadrupole_coupling_size_MHz": 302, "highest_NQR_line_MHz": 50.3}, "Te": {"Vzz_1e21_V_per_m2": -19.4, "asymmetry": 0.93}, "S1": {"Vzz_1e21_V_per_m2": -16.0, "asymmetry": 0.18, "isotope": "33S", "quadrupole_coupling_size_MHz": 26.8, "highest_NQR_line_MHz": 13.5}, "S2": {"Vzz_1e21_V_per_m2": 3.46, "asymmetry": 0.59, "isotope": "33S", "quadrupole_coupling_size_MHz": 5.81, "highest_NQR_line_MHz": 3.07}, "S3": {"Vzz_1e21_V_per_m2": 6.86, "asymmetry": 0.26, "isotope": "33S", "quadrupole_coupling_size_MHz": 11.5, "highest_NQR_line_MHz": 5.82}}}, "structure": {"cell": {"a": 17.809, "b": 4.118, "c": 8.388, "beta": 105.87}, "sites": [["Bi", "4i", 0.186, 0, 0.1182], ["Bi", "4i", 0.4797, 0, 0.7108], ["Te", "2a", 0, 0, 0], ["S", "2c", 0, 0, 0.5], ["S", "4i", 0.338, 0, 0.1209], ["S", "4i", 0.3309, 0, 0.6523]], "relaxed_in": "r²SCAN+rVV10", "starting_structure": "a calculated one from the Alexandria database"}, "ground_state": {"method": "r²SCAN+rVV10", "program": "dft", "energy_above_hull_meV_per_atom": 134, "magnetic_order": "none"}, "notes_on_the_results": {"notes": ["By Löwdin's projections, Bi1's p orbital along the axis of Vzz holds 0.75 electrons, and the two across it 0.72 each on average; Bi2's p orbital along the axis of Vzz holds 0.78 electrons, and the two across it 0.77 each on average. These counts move charge from anions to cations, so they compare only between sites with like neighbours, and to about 0.03 electron. In our tests an imbalance of under 0.2 electron followed the gradient poorly.", "Where the asymmetry is near 1, Vzz's sign and axis say little."]}, "run_times": {"this_property": ["r²SCAN+rVV10 single point with electric field gradients (10 atoms, 135 k-points, 800 eV cutoff): 19 s on 16 vCPUs (AMD EPYC).", "r²SCAN+rVV10 single point (10 atoms, 135 k-points): 9 s on 16 vCPUs (AMD EPYC).", "Together these used 7.5 vCPU-minutes."]}}